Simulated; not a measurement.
{"material": "amorphous SiO₂/largely crystalline HfO₂ with an oxide layer of 75% Dy and 25% Ta", "family": "dipole layers between amorphous silica and largely crystalline hafnia", "design": {"dopant": "Dy", "codopant": "Ta", "share": 25}, "added_cations_1e14_per_cm2": {"Dy": 5.44, "Ta": 1.81}, "method": "Learned potentials made this structure. NEP89 quenched the two films, and PET-MAD relaxed them, and then, with every mass set to 25 u, melted the middle of the stack at 5000 K, held it at 3200 K for 4.5 ps, cooled it to 1400 K in 9 ps and then to 100 K, and relaxed it. r²SCAN in our DFT code at 500 eV (PAW, Γ point, dipole correction) then relaxed it for up to 12 steps, towards 0.12 eV/Å. Atoms tagged 0 stayed where the potentials put them, and those tagged 2 moved as one body. The undoped stacks' and crystalline oxides' values were calculated beforehand in our DFT code, with the same PAW files. A threshold shift is the vacuum step of a blank, which is the same stack with a layer of HfO₂, less this stack's. The learned potential is poor for open 4f shells, so it melted Y in place of Dy, and only the DFT relaxation tells the two apart. There Dy is trivalent, with its 4f electrons held in the core, so their levels are left out of the gap.", "check_against_measurements": "This method missed its check: for six elements, differences between mean shifts were 0.32 V off, where 0.25 was allowed and predicting no change gives 0.44. That supports a large change's direction, and not its size. The other quantities are unchecked. Measured with Dy alone, in other stacks: about −0.25 V from a 1 nm cap, of which an unknown share reached the interface (Van Elshocht et al., Journal of Vacuum Science and Technology B 27, 209, 2009).", "limits": "There is no silicon channel, gate metal or fixed charge, and the layer was put at the interface by hand. The potentials have no explicit long-range electrostatics. PET-MAD's energies favour large dipoles more than r²SCAN's do, so it probably exaggerates differences between layers. The slab's free faces can set its gap. The melt's height is fixed by an assumed volume for each oxide, which the added thickness mostly repeats.", "note": "This is one small glass. Its step scatters from glass to glass by 0.6 to 1.2 V, depending on the layer, so only the mean of many is a prediction. A state's shares are as our DFT code divides it among the atoms, and another division would give other shares.", "caution": "Some of these results are doubtful; see the notes after them.", "zero_of_the_shifts": "The blank only adds HfO₂ to HfO₂, which should shift nothing, yet its vacuum step lies 0.26 ± 0.05 V from that of the stack with no layer, for an unknown cause. So the zero of these shifts is unsure by about that much, and those from the blank were mostly more negative than the measured ones.", "threshold_shift_of_all_cells_V": {"mean": -0.302, "standard_error": 0.072, "cells": 127, "mean_from_the_stack_with_no_layer": -0.039}, "r2SCAN": {"vacuum_step_hafnia_less_silica_eV": 0.514, "slab_gap_eV": 3.365, "highest_filled_state_shares": {"O": 0.95, "Si": 0.01, "Hf": 0.04, "Ta": 0.0, "Dy": 0.0}, "lowest_empty_state_shares": {"O": 0.59, "Si": 0.29, "Hf": 0.0, "Ta": 0.0, "Dy": 0.12}, "threshold_shift_V": -1.781, "largest_force_left_eV_per_angstrom": 0.109, "dopants": {"Dy": {"effective_coordination_number": 4.9, "oxygen_bond_angstrom": 2.227, "share_of_its_oxygens_on_Si": 0.56, "share_of_its_oxygens_on_Hf": 0.56}, "Ta": {"effective_coordination_number": 4.41, "oxygen_bond_angstrom": 1.902, "share_of_its_oxygens_on_Si": 0.12, "share_of_its_oxygens_on_Hf": 0.5}}, "Si_O_Si_bridges": 39, "oxygens_on_one_Si": 18, "O_O_bonds": 0}, "structure_from_the_learned_potentials": {"cell_angstrom": [10.5, 10.5, 29.0], "elements": "O O Si O O O O O O Si Si O Si Si Si O O O Si O O O Si O O O Si Si O O Si O O O Si O Si O O Si O O O O O Si O Si O Si Si O O Si Si Si O O O O O Si O O O O Si Si O O O O Hf O O Hf Hf O O Hf O O O Hf O O O O O O O O O Hf O O O Hf Hf O O Hf O Hf O O Hf O Hf O Hf O O O Hf O Hf Hf O O O O O Hf Hf O Hf Hf Hf Hf O O O O O O Hf O O O O Hf O O Ta O O O O O Dy Dy O Ta O O Dy O O O Dy O O Dy O Dy", "tags": "0111101110000010111110111110000101101110001000100110001101101110110101012112212111112221121122221122211112222121211112222211211211111122112222221111111111111111111111", "positions_angstrom": [[4.499, 5.243, 7.881], [1.781, 2.545, 9.695], [6.138, 7.248, 10.924], [3.568, 9.574, 13.281], [1.062, 8.769, 9.062], [5.368, 9.921, 7.71], [8.849, 8.115, 13.25], [9.968, 0.729, 10.608], [9.254, 7.194, 10.6], [0.792, 3.009, 8.531], [7.914, 2.068, 6.257], [8.447, 5.785, 8.39], [2.76, 0.124, 5.516], [0.438, 2.083, 5.746], [8.44, 7.273, 9.15], [2.792, 8.955, 5.103], [10.447, 0.316, 15.732], [8.95, 8.471, 8.225], [8.767, 6.901, 12.153], [5.973, 0.866, 9.702], [1.335, 0.523, 12.849], [0.823, 3.657, 5.362], [2.327, 8.367, 9.95], [5.66, 0.672, 12.234], [5.985, 9.475, 14.013], [7.734, 2.126, 10.932], [2.436, 3.54, 10.869], [3.788, 9.513, 7.904], [1.086, 4.467, 7.812], [6.609, 2.054, 5.252], [2.963, 7.455, 5.934], [2.84, 6.841, 9.659], [4.731, 3.863, 5.626], [7.144, 6.629, 12.045], [3.984, 5.702, 9.396], [4.02, 1.155, 5.098], [3.76, 3.912, 17.125], [0.168, 5.01, 18.15], [1.936, 8.664, 11.5], [8.201, 5.135, 6.933], [9.337, 1.757, 5.504], [6.716, 5.608, 6.364], [9.82, 3.016, 11.967], [8.079, 3.522, 6.961], [2.84, 0.066, 7.136], [6.01, 0.874, 8.126], [5.172, 6.088, 10.413], [5.057, 2.26, 5.784], [9.622, 5.495, 6.163], [9.35, 2.233, 10.652], [6.868, 0.743, 11.036], [3.342, 8.028, 7.411], [1.396, 0.926, 5.056], [5.08, 5.308, 6.351], [0.929, 1.013, 16.815], [0.112, 4.337, 12.491], [7.493, 1.018, 7.447], [3.083, 2.8, 12.095], [1.261, 4.591, 11.363], [1.676, 6.366, 5.951], [5.283, 8.486, 11.57], [5.092, 9.604, 12.7], [9.788, 2.943, 9.236], [4.261, 6.503, 5.553], [3.506, 9.434, 9.496], [9.599, 5.594, 12.648], [0.707, 5.04, 6.3], [1.975, 9.536, 12.877], [0.707, 1.94, 7.328], [3.482, 4.308, 9.951], [5.08, 1.998, 7.397], [7.807, 10.02, 11.372], [9.134, 4.66, 22.405], [0.928, 0.042, 18.138], [5.457, 8.851, 16.507], [3.883, 2.073, 23.51], [7.383, 2.074, 23.512], [7.667, 2.302, 17.983], [5.632, 6.022, 23.885], [0.489, 8.481, 15.906], [2.123, 10.086, 20.28], [5.707, 10.209, 20.215], [0.315, 6.649, 15.559], [9.013, 8.74, 18.702], [0.379, 8.797, 22.129], [9.135, 3.218, 23.934], [3.882, 8.796, 22.126], [5.592, 5.326, 20.209], [2.47, 8.94, 16.496], [3.886, 6.074, 21.927], [7.135, 6.018, 15.335], [5.286, 4.174, 16.579], [7.377, 8.795, 22.127], [9.127, 9.909, 22.412], [7.38, 6.076, 21.927], [9.128, 0.774, 23.884], [4.191, 7.867, 18.978], [2.309, 8.892, 18.672], [5.63, 9.912, 22.415], [7.387, 3.546, 22.118], [2.132, 3.216, 23.928], [0.564, 1.116, 19.917], [3.988, 10.431, 18.142], [4.029, 10.3, 16.084], [2.029, 7.347, 19.916], [0.383, 6.077, 21.925], [5.635, 4.662, 22.403], [5.631, 0.777, 23.891], [0.379, 7.319, 23.515], [9.306, 10.06, 20.194], [3.881, 7.32, 23.515], [3.381, 5.247, 17.969], [9.127, 8.464, 23.939], [0.183, 2.302, 17.479], [9.193, 3.597, 18.431], [7.144, 7.696, 18.7], [7.446, 6.003, 19.789], [0.381, 2.073, 23.509], [2.13, 6.02, 23.881], [3.885, 3.544, 22.117], [2.131, 0.774, 23.882], [0.379, 0.825, 21.926], [8.903, 8.866, 16.484], [7.353, 1.222, 19.791], [7.377, 7.32, 23.516], [7.53, 10.25, 18.293], [0.437, 6.139, 19.776], [2.13, 9.908, 22.41], [5.692, 9.08, 18.508], [3.674, 6.002, 19.762], [9.196, 7.24, 19.996], [5.738, 2.294, 20.05], [2.352, 1.117, 16.088], [9.294, 2.158, 19.912], [3.888, 0.825, 21.928], [2.13, 8.463, 23.938], [3.97, 1.465, 19.7], [2.132, 2.194, 20.065], [7.378, 0.826, 21.928], [0.383, 3.546, 22.115], [5.628, 8.467, 23.944], [2.134, 4.66, 22.403], [9.131, 6.022, 23.883], [5.633, 3.22, 23.93], [7.102, 4.409, 16.161], [0.403, 8.041, 18.109], [0.748, 3.864, 13.896], [7.605, 4.978, 18.034], [6.74, 3.113, 14.626], [8.948, 3.776, 16.198], [0.616, 4.649, 16.001], [2.403, 2.284, 14.017], [9.068, 4.756, 20.228], [6.242, 1.356, 14.32], [6.181, 0.806, 16.078], [8.082, 0.681, 14.174], [7.275, 8.136, 15.155], [3.833, 2.612, 18.065], [1.0, 8.818, 13.946], [2.05, 4.912, 20.352], [8.398, 0.872, 16.497], [6.926, 7.69, 9.593], [2.709, 3.8, 15.869], [9.533, 10.223, 12.785], [4.32, 1.23, 14.51], [10.108, 10.118, 8.708]]}, "structure_after_r2SCAN": {"cell_angstrom": [10.5, 10.5, 29.0], "elements": "O O Si O O O O O O Si Si O Si Si Si O O O Si O O O Si O O O Si Si O O Si O O O Si O Si O O Si O O O O O Si O Si O Si Si O O Si Si Si O O O O O Si O O O O Si Si O O O O Hf O O Hf Hf O O Hf O O O Hf O O O O O O O O O Hf O O O Hf Hf O O Hf O Hf O O Hf O Hf O Hf O O O Hf O Hf Hf O O O O O Hf Hf O Hf Hf Hf Hf O O O O O O Hf O O O O Hf O O Ta O O O O O Dy Dy O Ta O O Dy O O O Dy O O Dy O Dy", "tags": "0111101110000010111110111110000101101110001000100110001101101110110101012112212111112221121122221122211112222121211112222211211211111122112222221111111111111111111111", "positions_angstrom": [[4.499, 5.243, 7.881], [1.87, 2.459, 9.571], [6.291, 7.043, 10.944], [3.702, 9.657, 13.003], [1.115, 8.668, 8.956], [5.368, 9.921, 7.71], [9.038, 7.871, 13.101], [10.2, 0.657, 10.511], [9.414, 7.052, 10.524], [0.792, 3.009, 8.531], [7.914, 2.068, 6.257], [8.447, 5.785, 8.39], [2.76, 0.124, 5.516], [0.438, 2.083, 5.746], [8.514, 7.243, 9.145], [2.792, 8.955, 5.103], [10.966, 0.001, 15.932], [8.979, 8.432, 8.194], [8.971, 6.632, 12.055], [6.077, 0.855, 9.704], [1.406, 0.411, 12.798], [0.823, 3.657, 5.362], [2.356, 8.279, 9.886], [6.064, 0.377, 12.23], [5.917, 9.211, 14.156], [7.94, 1.939, 11.005], [2.607, 3.328, 10.783], [3.788, 9.513, 7.904], [1.086, 4.467, 7.812], [6.609, 2.054, 5.252], [2.963, 7.455, 5.934], [2.905, 6.756, 9.665], [4.731, 3.863, 5.626], [7.352, 6.316, 11.946], [4.044, 5.615, 9.419], [4.02, 1.155, 5.098], [4.422, 3.454, 17.023], [0.731, 4.736, 18.078], [1.911, 8.582, 11.414], [8.201, 5.135, 6.933], [9.337, 1.757, 5.504], [6.716, 5.608, 6.364], [10.043, 2.829, 12.035], [8.079, 3.522, 6.961], [2.84, 0.066, 7.136], [6.01, 0.874, 8.126], [5.247, 5.966, 10.424], [5.057, 2.26, 5.784], [9.622, 5.495, 6.163], [9.537, 2.124, 10.697], [7.098, 0.544, 10.924], [3.342, 8.028, 7.411], [1.396, 0.926, 5.056], [5.08, 5.308, 6.351], [1.593, 0.784, 16.788], [0.398, 4.13, 12.516], [7.493, 1.018, 7.447], [3.303, 2.476, 11.906], [1.479, 4.39, 11.331], [1.676, 6.366, 5.951], [5.506, 8.262, 11.679], [5.272, 9.453, 12.712], [9.845, 2.957, 9.31], [4.261, 6.503, 5.553], [3.531, 9.383, 9.496], [9.86, 5.385, 12.583], [0.707, 5.04, 6.3], [2.11, 9.461, 12.774], [0.707, 1.94, 7.328], [3.623, 4.174, 9.904], [5.08, 1.998, 7.397], [8.084, 9.809, 11.001], [9.806, 4.194, 22.375], [1.842, -0.068, 18.142], [6.105, 8.506, 16.508], [4.555, 1.608, 23.48], [8.055, 1.608, 23.482], [8.425, 1.821, 17.889], [6.304, 5.557, 23.855], [1.004, 8.213, 15.838], [2.756, 9.618, 20.258], [6.341, 9.797, 20.185], [1.023, 6.369, 15.507], [9.588, 8.325, 18.669], [1.051, 8.331, 22.099], [9.807, 2.752, 23.904], [4.554, 8.33, 22.096], [6.238, 4.903, 20.164], [3.081, 8.623, 16.363], [4.558, 5.608, 21.896], [7.725, 5.74, 15.309], [5.949, 3.725, 16.471], [8.049, 8.329, 22.097], [9.799, 9.443, 22.382], [8.052, 5.61, 21.896], [9.8, 0.308, 23.854], [4.789, 7.452, 18.94], [2.934, 8.554, 18.55], [6.302, 9.447, 22.385], [8.059, 3.08, 22.088], [2.804, 2.75, 23.898], [1.356, 0.77, 19.946], [4.63, 10.004, 18.083], [4.633, 9.978, 15.987], [2.565, 6.884, 19.614], [1.055, 5.611, 21.895], [6.307, 4.196, 22.373], [6.303, 0.312, 23.861], [1.051, 6.854, 23.485], [9.852, 9.642, 20.16], [4.553, 6.854, 23.485], [4.079, 4.766, 17.923], [9.798, 7.998, 23.909], [1.024, 2.2, 17.325], [9.873, 3.185, 18.321], [7.727, 7.255, 18.73], [8.094, 5.553, 19.756], [1.053, 1.607, 23.478], [2.802, 5.555, 23.851], [4.557, 3.079, 22.086], [2.803, 0.308, 23.852], [1.05, 0.36, 21.895], [9.347, 8.466, 16.317], [8.1, 0.762, 19.749], [8.049, 6.854, 23.486], [8.115, 9.818, 18.243], [1.075, 5.614, 19.806], [2.802, 9.442, 22.38], [6.289, 8.646, 18.496], [4.321, 5.585, 19.693], [9.88, 6.801, 19.893], [6.474, 1.86, 19.932], [2.906, 0.728, 15.856], [10.057, 1.728, 19.787], [4.56, 0.36, 21.897], [2.802, 7.997, 23.907], [4.712, 1.03, 19.635], [2.926, 1.809, 20.136], [8.05, 0.36, 21.898], [1.055, 3.08, 22.084], [6.3, 8.001, 23.914], [2.806, 4.194, 22.373], [9.803, 5.557, 23.853], [6.305, 2.754, 23.9], [7.764, 4.111, 16.104], [0.954, 8.053, 17.942], [1.173, 3.665, 13.849], [8.215, 4.536, 17.998], [7.463, 2.806, 14.529], [9.598, 3.515, 16.124], [1.296, 4.356, 15.991], [2.815, 2.016, 13.922], [9.721, 4.289, 20.19], [6.705, 1.154, 14.275], [6.634, 0.548, 16.018], [8.394, 0.119, 14.069], [7.664, 7.858, 15.042], [4.464, 2.111, 17.918], [1.232, 8.66, 13.853], [2.729, 4.476, 20.317], [8.857, 0.326, 16.398], [7.007, 7.598, 9.623], [3.35, 3.44, 15.763], [9.765, 9.904, 12.546], [4.831, 1.159, 14.381], [10.171, 10.056, 8.64]]}, "notes_on_the_results": {"known_limit": "Where our DFT code holds a lanthanide's 4f shell in the core, it uses pslibrary's PAW files with an added f projector. That projector was set by agreement with VASP, so a repeat in VASP isn't wholly independent. "}, "run_times": ["melt and quench of 2 cells with the learned potential PET-MAD, 64 runs (166 atoms): 2,088 to 6,981 s each on 4 vCPUs (AMD EPYC, Intel Xeon).", "r²SCAN relaxation in our DFT code, 127 runs (166 atoms): 126 to 1,321 s each on 16 vCPUs (AMD EPYC, Intel Xeon).", "HSE06 single point in our DFT code, 4 runs (166 atoms): 553 to 970 s each on 16 vCPUs (AMD EPYC, Intel Xeon)."]}